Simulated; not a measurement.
{"formula": "Sn6PTe3Se2", "space_group": "C2/m", "property": "orbital make-up of the electronic states", "method": {"name": "r²SCAN+rVV10, with Löwdin's projections of the states", "program": "our DFT code", "known_error": "In our tests on 61 crystals, our DFT code and VASP agreed within 0.05 eV on a centre and 1 point on a share nine times in ten, but another choice of orbitals often changes a share by 10 to 60% of itself, and typically moves a centre by 0.1 eV, or by 0.3 for an early metal's d and 0.7 for a metal's p."}, "notes": ["Our DFT code projects the states on free atoms' orbitals, made orthogonal by Löwdin's method, and our own script averages over energy, so counts and shares are approximate.", "A shell's centre is the mean energy of the middle 80% of its filled states, over all its element's atoms, and its marks are the means around their 10% and 90% points. Its count includes its share of the bonds, so a formally empty shell has one too.", "Energies are from the Fermi level, and states are counted down to −17 eV. A shell may have gaps between its marks, so its centre is a mean and needn't be a level. Weight in a distant band can pull a mark far out, and the centre too.", "Densities of states are of both spins, and are converged to about 5%, except beside narrow peaks and in dips. Those at the Fermi level are averaged over about 0.1 eV, so beside a steep edge they take in its tail.", "The rest of the states lies in shells that aren't named, such as most elements' outer s, or in no orbital, as between the atoms.", "These states are calculated without spin–orbit coupling, which would split Se 4p, Sn 5p and Te 5p."], "structure": {"cell": {"a": 7.424, "b": 12.871, "c": 7.442, "beta": 109.32}, "sites": [["Sn", "4i", 0.24, 0, 0.7681], ["Sn", "8j", 0.2335, 0.1582, 0.2242], ["P", "2a", 0, 0, 0], ["Te", "2d", 0, 0.5, 0.5], ["Te", "4h", 0, 0.1683, 0.5], ["Se", "4g", 0, 0.3319, 0]], "relaxed_in": "r²SCAN+rVV10", "starting_structure": "a calculated one from the Alexandria database"}, "values": {"filled_shells": {"Sn 5s": {"electrons_per_atom": 1.8, "centre_eV": -6.17, "lower_mark_eV": -9.5, "upper_mark_eV": -0.9}, "Sn 5p": {"electrons_per_atom": 1.9, "centre_eV": null, "lower_mark_eV": null, "upper_mark_eV": -1.0}, "P 3p": {"electrons_per_atom": 3.7, "centre_eV": -3.23, "lower_mark_eV": -7.5, "upper_mark_eV": -0.7}, "Te 5s": {"electrons_per_atom": 1.8, "centre_eV": -11.41, "lower_mark_eV": -12.3, "upper_mark_eV": -7.2}, "Te 5p": {"electrons_per_atom": 4.3, "centre_eV": -2.93, "lower_mark_eV": -6.6, "upper_mark_eV": -0.9}, "Se 4p": {"electrons_per_atom": 4.5, "centre_eV": -3.31, "lower_mark_eV": -6.6, "upper_mark_eV": -1.0}}, "states_at_the_fermi_level_per_eV_per_atom": 0.31, "mean_states_per_eV_per_atom_in_ranges_from_the_fermi_level": {"−1.5 to 0 eV": 0.44, "−0.3 to 0 eV": 0.37, "0 to 0.3 eV": 0.24, "0 to 1.5 eV": 0.25}, "shares_at_the_fermi_level_percent": {"Sn 5s": 25, "Te 5p": 23, "Sn 5p": 22, "Se 4p": 14, "P 3p": 11, "Te 5s": 1, "the rest": 4}, "states_at_the_fermi_level_per_eV_per_atom_of_its_element": {"Sn 5s": 0.15, "Sn 5p": 0.14, "P 3p": 0.41, "Te 5s": 0.017, "Te 5p": 0.28, "Se 4p": 0.26}}, "ground_state": {"method": "r²SCAN+rVV10", "program": "our DFT code", "energy_above_hull_meV_per_atom": 46, "magnetic_order": "none"}, "notes_on_the_results": {"notes": ["Part of Sn 5p lies far down, among the s bands, which pull its lower mark down to −11.5 eV, and can pull its centre too, which comes out at −4.08 eV, so neither is given as a value.", "Within 1.5 eV of the Fermi level the density of states, per eV and atom and averaged over about 0.1 eV, is highest (0.68) at the upper end of that range. Within 1.5 eV of the Fermi level it is lowest (0.006) at +0.60 eV."]}, "run_times": {"this_property": ["Our DFT code, r²SCAN+rVV10 single point with density of states (12 atoms, 180 k-points, 1,210-point k-mesh for the density of states): 89 s on 16 vCPUs (AMD EPYC)."]}}